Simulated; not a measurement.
{"formula": "AgBi2RhO6", "space_group": "R3", "property": "Raman spectrum", "method": {"name": "harmonic modes at Γ, from force constants, Born charges and Raman tensors by perturbation theory in r²SCAN, with Placzek's formula for a powder's areas at 532 nm and 300 K, off resonance", "program": "The DFT code, with our own scripts for the modes, their symmetries and their areas", "known_error": "In our tests on 40 insulators, half of 110 measured Raman lines were met within 1.4%, and nine in ten within 7%."}, "notes": ["Strongest means of largest area. Widths aren't calculated, and a narrow line may stand taller.", "Only a few kinds of bond are examined in naming a mode's motion, so it may also stretch others.", "Polar modes are given at their transverse frequencies, with only the Raman area that is scattered within about 15 cm⁻¹ of those. Their longitudinal and oblique waves scatter at other frequencies, and are left out of the lines, the total and the shares.", "The vibrations are calculated without spin–orbit coupling, which can shift them with such heavy atoms.", "Stability away from Γ wasn't calculated.", "The remaining notes are on the crystal's structure and ground state.", "r²SCAN puts Cu's and Ag's filled d levels too high, so such a compound's gap is typically 0.8 to 1.5 eV too narrow, and can close."], "caution": "Some of these results are doubtful; see the notes after them.", "structure": {"cell": {"a": 5.596, "c": 15.588}, "sites": [["Ag", "3a", 0, 0, 0], ["Bi", "3a", 0, 0, 0.2132], ["Bi", "3a", 0, 0, 0.7342], ["Rh", "3a", 0, 0, 0.5323], ["O", "9b", 0.0389, 0.3452, 0.1304], ["O", "9b", 0.0615, 0.6874, 0.2769]], "relaxed_in": "r²SCAN", "starting_structure": "a calculated one from the Alexandria database"}, "values": {"lines_allowed_by_symmetry": 18, "strongest_line_cm-1": null, "strongest_line_percent_of_area": null, "strongest_line_efficiency_1e-9_per_cm_per_sr": null, "total_efficiency_1e-9_per_cm_per_sr": null, "lines": [{"frequency_cm-1": 53, "symmetry": "A", "area_percent_of_strongest": null, "kinetic_energy_and_motion": "Ag 72%"}, {"frequency_cm-1": 99, "symmetry": "E", "area_percent_of_strongest": null, "kinetic_energy_and_motion": "Ag 55%, Bi 41%"}, {"frequency_cm-1": 118, "symmetry": "E", "area_percent_of_strongest": null, "kinetic_energy_and_motion": "Bi 59%, Ag 26%"}, {"frequency_cm-1": 125, "symmetry": "A", "area_percent_of_strongest": null, "kinetic_energy_and_motion": "Bi 38%, Rh 31%, O 29%"}, {"frequency_cm-1": 126, "symmetry": "A", "area_percent_of_strongest": null, "kinetic_energy_and_motion": "Bi 87%"}, {"frequency_cm-1": 199, "symmetry": "E", "area_percent_of_strongest": null, "kinetic_energy_and_motion": "O 59%, Rh 21%, Bi 20%"}, {"frequency_cm-1": 223, "symmetry": "E", "area_percent_of_strongest": null, "kinetic_energy_and_motion": "O 64%, Bi 20%"}, {"frequency_cm-1": 261, "symmetry": "A", "area_percent_of_strongest": null, "kinetic_energy_and_motion": "O 98%"}, {"frequency_cm-1": 286, "symmetry": "E", "area_percent_of_strongest": null, "kinetic_energy_and_motion": "O 89%"}, {"frequency_cm-1": 297, "symmetry": "A", "area_percent_of_strongest": null, "kinetic_energy_and_motion": "O 82%, Rh 15%"}, {"frequency_cm-1": 349, "symmetry": "A", "area_percent_of_strongest": null, "kinetic_energy_and_motion": "O 98%"}, {"frequency_cm-1": 390, "symmetry": "E", "area_percent_of_strongest": null, "kinetic_energy_and_motion": "O 90%"}, {"frequency_cm-1": 398, "symmetry": "A", "area_percent_of_strongest": null, "kinetic_energy_and_motion": "O 91%"}, {"frequency_cm-1": 432, "symmetry": "E", "area_percent_of_strongest": null, "kinetic_energy_and_motion": "O 83%, Rh 16%; stretches Rh–O"}, {"frequency_cm-1": 492, "symmetry": "E", "area_percent_of_strongest": null, "kinetic_energy_and_motion": "O 99%"}, {"frequency_cm-1": 493, "symmetry": "A", "area_percent_of_strongest": null, "kinetic_energy_and_motion": "O 77%, Rh 22%; stretches Rh–O"}, {"frequency_cm-1": 517, "symmetry": "E", "area_percent_of_strongest": null, "kinetic_energy_and_motion": "O 93%; stretches Rh–O"}, {"frequency_cm-1": 558, "symmetry": "A", "area_percent_of_strongest": null, "kinetic_energy_and_motion": "O 99%; stretches Rh–O"}], "optical_modes_by_where_symmetry_allows_them": {"Raman and infrared": "9A + 9E"}, "mean_electronic_permittivity": null}, "ground_state": {"method": "r²SCAN", "program": "dft", "energy_above_hull_meV_per_atom": 61, "magnetic_order": "none"}, "notes_on_the_results": {"notes": ["In r²SCAN the crystal has almost no gap, so any laser would be in resonance.", "In r²SCAN the least direct gap is only 0.29 eV, under our limit of 0.3 eV, below which the response to a field may not be converged.", "In r²SCAN the least direct gap is only 0.29 eV, under our limit of 0.7 eV, below which a response of third order depends strongly on the gap, and may not be converged. So the lines' areas, the permittivity and any longitudinal frequency are unsettled, and nothing that rests on them counts as a value.", "By the unsettled areas, the line of largest area, at 398 cm⁻¹ and of symmetry A, has an efficiency of 3999161 × 10⁻⁹ per cm and steradian, and 50% of the area of all the transverse lines. Together, they have 7983151 × 10⁻⁹ per cm and steradian.", "In the vibration at 398 cm⁻¹, with the largest move of an atom taken as 0.1 Å, the first-order changes of length include +0.03 Å for Rh–O (1.99 to 2.03 Å long), −0.10 to +0.08 Å for Bi–O (2.18 to 2.50 Å long, and changing most at 2.18) and −0.04 to +0.01 Å for Ag–O (2.28 to 2.74 Å long, and changing most at 2.74).", "For the three strongest lines by the unsettled areas, the sites with at least 15% of the kinetic energy are: O2 (78%) in the A line at 398 cm⁻¹; O1 (96%) in the A line at 349 cm⁻¹; O1 (78%) and O2 (20%) in the A line at 261 cm⁻¹. An element's sites are numbered in the structure's order.", "With a least direct gap of only 0.29 eV in r²SCAN, the Raman strengths are rough, and in our test a gap of 1.2 eV gave ZnO the wrong strongest line. They grow fast as a gap narrows, so any error in the gap shows in them, and a laser of 2.33 eV that is near the real gap, or above it, gives other strengths, by resonance."]}, "run_times": {"this_property": ["r²SCAN DFPT Γ-point phonons with their ground state, 2 runs (10 atoms): 1.9 min (320 k-points) and 2.9 min (11×11×11 k-mesh) on 16 vCPUs (Intel Xeon).", "r²SCAN DFPT Γ-point phonons, permittivity and Born charges with their ground state (10 atoms, 320 k-points, further k-points of its own for the field's response): 4.0 min on 16 vCPUs (Intel Xeon).", "r²SCAN DFPT Raman tensors and χ⁽²⁾ with their ground state (10 atoms, 4×4×4 k-mesh, 8×8×8 k-mesh for the density and further k-points of its own for the field's response): 7.5 min on 16 vCPUs (Intel Xeon).", "Together these used 4.3 vCPU-hours."]}}